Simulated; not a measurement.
{"material": "Ru₂P on Si(110)", "family": "metallic compounds on silicon and germanium", "design": {"semiconductor": "Si", "face": "(110)", "contact": "Ru2P"}, "name": "Ru₂P on Si(110)", "semiconductor": "Si", "semiconductor_face": "(110)", "contact": "Ru2P", "contact_structure": "relaxed from COD 9009203", "contact_space_group": "Pnma", "spin": "none, so any magnetic order is left out", "terminating_element": null, "segregated_element": null, "method": "Periodic cells of alternating semiconductor and contact, each with two interfaces and its own orientation of the contact, which takes the strain. The learned potential PET-MAD chose each cell's endings and arrangement. Our DFT code then relaxed all but the semiconductor's middle in r²SCAN (PAW, 480 eV). A barrier joins r²SCAN's Fermi level to the bulk's HSE06 band edges through the electrostatic potential in that middle, with spin–orbit coupling in the valence edge. It and the interface energy are means of the cell's two interfaces. The interface energy is against the bulk semiconductor and the strained contact, whose strain energy is the learned potential's, at the chemical potentials given, which are in the middle of any range that is left free, and against the pure element for any added atoms. That with no reservoir has each cell at the potentials that favour it least, of those that the two crystals allow. A relaxation has settled once its forces are under 0.12 eV/Å and the next step promises under 0.03 eV, or once they are under 0.35 eV/Å and two steps have gained under 0.03 eV.", "check_against_measurements": {"summary": "This method failed its comparison with measurements on such contacts. Against published barriers of 12 compound contacts on Si and Ge, half of them sputtered nitrides and most with one reading, it was 0.30 eV off (root mean square). The difference between two contacts was 0.36 eV off, which is worse than the 0.26 eV of predicting none, and had the right sign in only 7 of 18 pairs that differ by 0.2 eV or more. Three of the nitrides, including the worst miss, had an amorphous layer at the interface, which the calculation lacks, but it fails without them too. SiGe and interface energies are unchecked. So these values are this method's, and aren't known to be a real contact's.", "properties": {}}, "notes": ["every interface is clean and at 0 K; the search lets the outer 3 to 4 Å of each crystal mix, which for a reactive metal can take up most or all of the contact, as that may be only 11 Å thick", "the search is short and can miss the lowest arrangement, and the barriers have no image lowering or band bending", "the k-mesh is shifted to leave out the zone's centre, so states at a band's very edge aren't sampled; a negative barrier means that the Fermi level lies in the band, and its size is rough", "VASP supplied the band edges' small steps from the k-mesh to the true extrema, and the spin–orbit shift"], "caution": "Some of these results are doubtful; see the notes after them.", "electron_barrier_eV": 0.58, "hole_barrier_eV": 0.54, "hse06_band_gap_eV": 1.12, "interface_energy_J_per_m2": 0.15, "interface_energy_with_no_reservoir_J_per_m2": 0.29, "values_are": "means over the cells", "cells_without_a_result": 0, "barrier_standard_error_eV": 0.22, "barrier_standard_error_is": "from these cells' scatter", "chemical_potentials_against_the_elements_eV": {"Si": 0.0, "Ru": -0.33, "P": -0.66}, "cells": [{"contact_face": "(001)", "contact_strains_percent": [-0.4, -6.9], "area_angstrom2": 41.8, "formula": "P16Ru35Si52", "electron_barrier_eV": 0.35, "hole_barrier_eV": 0.77, "interface_energy_J_per_m2": 0.03, "k_mesh": [4, 4, 1], "largest_force_eV_per_angstrom": 0.06, "relaxation_settled": true, "thickest_mixed_layer_angstrom": 1.0, "contact_atoms": 51, "contact_atoms_over_3.6_angstrom_from_the_semiconductors": 28, "structure_from_the_learned_potential": {"lattice_angstrom": [[3.846, 5.44, 0.0], [-3.846, 5.44, 0.0], [-0.017, 2.637, 39.631]], "species": ["Ru", "Ru", "P", "P", "Ru", "Ru", "Ru", "P", "P", "Ru", "Ru", "Ru", "Si", "Si", "Si", "Si", "Ru", "Si", "Si", "Si", "Si", "Si", "Si", "Si", "Si", "Si", "Si", "Si", "Si", "Si", "Si", "Si", "Si", "Si", "Si", "Si", "Si", "Si", "Si", "Si", "Si", "Si", "Si", "Si", "Si", "Si", "Si", "Si", "Si", "Si", "Si", "Si", "Si", "Si", "Si", "Si", "Si", "Si", "Si", "Si", "Si", "Ru", "Ru", "Si", "Si", "Si", "Si", "Ru", "Ru", "P", "P", "Ru", "Ru", "Ru", "Ru", "P", "P", "Ru", "Ru", "Ru", "Ru", "P", "P", "Ru", "Ru", "Ru", "Ru", "P", "P", "Ru", "Ru", "Ru", "Ru", "P", "P", "Ru", "Ru", "Ru", "Ru", "P", "P", "Ru", "Ru"], "cartesian_positions_angstrom": [[-1.917, 7.335, -15.706], [1.926, 7.48, -15.554], [0.031, 3.252, -15.089], [-0.02, 8.693, -15.084], [0.032, 0.08, -14.881], [-0.027, 5.518, -14.873], [1.926, 3.868, -13.739], [1.928, 6.132, -13.679], [-1.924, 6.332, -13.554], [-1.924, 4.095, -13.368], [0.075, 7.513, -12.947], [-0.07, 2.075, -12.951], [-0.034, 4.288, -11.96], [0.044, 9.719, -11.944], [-1.921, 7.966, -11.672], [1.929, 8.025, -11.479], [1.929, 5.52, -11.432], [3.843, 5.404, -9.696], [0.025, 5.407, -9.698], [-1.912, 6.77, -9.654], [1.939, 6.898, -9.432], [-0.033, 9.529, -7.731], [0.044, 4.09, -7.733], [-1.918, 8.123, -7.721], [-1.918, 2.801, -7.575], [-1.919, 6.792, -5.779], [1.927, 6.792, -5.738], [-3.848, 5.436, -5.784], [0.008, 5.435, -5.785], [0.0, 9.519, -3.846], [0.0, 4.08, -3.846], [1.923, 2.72, -3.846], [-1.923, 2.72, -3.846], [-1.923, 6.8, -1.923], [1.923, 6.8, -1.923], [-3.846, 5.44, -1.923], [0.0, 5.44, -1.923], [0.0, 9.519, 0.0], [0.0, 4.08, 0.0], [-1.923, 8.159, 0.0], [-1.923, 2.72, 0.0], [-1.923, 6.8, 1.923], [1.923, 6.8, 1.923], [-3.846, 5.44, 1.923], [0.0, 5.44, 1.923], [0.0, 9.519, 3.846], [0.0, 4.08, 3.846], [-1.923, 8.159, 3.846], [-1.923, 2.72, 3.846], [-1.927, 6.777, 5.747], [1.922, 6.777, 5.746], [-3.85, 5.424, 5.786], [-0.004, 5.421, 5.805], [1.913, 2.734, 7.625], [-1.925, 2.735, 7.624], [-0.006, 9.512, 7.725], [-0.006, 4.094, 7.778], [1.933, 6.924, 9.565], [-1.949, 6.925, 9.567], [-0.011, -0.058, 9.682], [-0.01, 5.398, 9.786], [-1.971, 5.343, 11.397], [1.952, 5.346, 11.399], [1.798, 2.845, 11.455], [-1.815, 2.842, 11.456], [-0.009, 9.505, 12.057], [-0.01, 4.442, 12.402], [-0.01, 7.198, 12.611], [-0.008, 2.033, 12.875], [1.932, 6.134, 13.694], [-1.953, 6.131, 13.692], [2.066, 3.761, 13.767], [-2.087, 3.759, 13.768], [-0.011, 5.37, 14.79], [-0.011, 0.116, 14.974], [-0.008, 3.058, 15.117], [-0.009, 8.674, 15.252], [-1.882, 7.275, 15.77], [1.862, 7.275, 15.771], [-1.92, 4.529, 16.616], [1.898, 4.528, 16.615], [-0.009, 5.852, 17.251], [-0.013, 0.4, 17.31], [-0.014, 2.734, 17.477], [-0.01, 8.198, 17.54], [-1.927, 6.488, 18.572], [1.906, 6.48, 18.591], [-1.923, 3.377, 18.797], [1.898, 3.39, 18.778], [-0.024, 4.713, 19.422], [0.001, 10.162, 19.446], [-0.002, 1.999, 20.278], [-0.022, 7.426, 20.3], [-1.938, 6.064, 20.895], [1.913, 6.121, 20.942], [-1.933, 3.742, 21.137], [1.908, 3.801, 21.11], [-0.039, 5.432, 22.228], [0.01, 0.009, 22.222], [-0.006, 3.112, 22.428], [-0.02, 8.568, 22.437], [-1.931, 7.257, 23.018], [1.905, 7.229, 23.084]]}, "structure_relaxed_in_r2scan": {"lattice_angstrom": [[3.846, 5.44, 0.0], [-3.846, 5.44, 0.0], [-0.01, 2.604, 39.675]], "species": ["Ru", "Ru", "P", "P", "Ru", "Ru", "Ru", "P", "P", "Ru", "Ru", "Ru", "Si", "Si", "Si", "Si", "Ru", "Si", "Si", "Si", "Si", "Si", "Si", "Si", "Si", "Si", "Si", "Si", "Si", "Si", "Si", "Si", "Si", "Si", "Si", "Si", "Si", "Si", "Si", "Si", "Si", "Si", "Si", "Si", "Si", "Si", "Si", "Si", "Si", "Si", "Si", "Si", "Si", "Si", "Si", "Si", "Si", "Si", "Si", "Si", "Si", "Ru", "Ru", "Si", "Si", "Si", "Si", "Ru", "Ru", "P", "P", "Ru", "Ru", "Ru", "Ru", "P", "P", "Ru", "Ru", "Ru", "Ru", "P", "P", "Ru", "Ru", "Ru", "Ru", "P", "P", "Ru", "Ru", "Ru", "Ru", "P", "P", "Ru", "Ru", "Ru", "Ru", "P", "P", "Ru", "Ru"], "cartesian_positions_angstrom": [[-1.919, 7.367, -15.719], [1.923, 7.524, -15.507], [0.045, 3.281, -15.128], [-0.042, 8.723, -15.124], [0.044, 0.099, -14.907], [-0.041, 5.535, -14.907], [1.924, 3.855, -13.778], [1.924, 6.091, -13.695], [-1.923, 6.371, -13.555], [-1.923, 4.135, -13.379], [0.101, 7.522, -12.946], [-0.099, 2.084, -12.944], [-0.076, 4.304, -11.908], [0.079, 9.743, -11.907], [-1.922, 8.065, -11.659], [1.924, 8.028, -11.422], [1.924, 5.485, -11.442], [3.865, 5.413, -9.689], [-0.018, 5.413, -9.689], [-1.923, 6.827, -9.656], [1.924, 6.858, -9.422], [-0.024, 9.522, -7.728], [0.026, 4.081, -7.728], [-1.922, 8.131, -7.694], [-1.923, 2.774, -7.564], [-1.923, 6.796, -5.767], [1.924, 6.784, -5.728], [-3.845, 5.431, -5.786], [0.0, 5.431, -5.786], [0.0, 9.519, -3.846], [0.0, 4.08, -3.846], [1.923, 2.72, -3.846], [-1.923, 2.72, -3.846], [-1.923, 6.8, -1.923], [1.923, 6.8, -1.923], [-3.846, 5.44, -1.923], [0.0, 5.44, -1.923], [0.0, 9.519, 0.0], [0.0, 4.08, 0.0], [-1.923, 8.159, 0.0], [-1.923, 2.72, 0.0], [-1.923, 6.8, 1.923], [1.923, 6.8, 1.923], [-3.846, 5.44, 1.923], [0.0, 5.44, 1.923], [0.0, 9.519, 3.846], [0.0, 4.08, 3.846], [-1.923, 8.159, 3.846], [-1.923, 2.72, 3.846], [-1.923, 6.788, 5.744], [1.922, 6.789, 5.744], [-3.847, 5.434, 5.778], [-0.0, 5.43, 5.794], [1.915, 2.76, 7.601], [-1.918, 2.76, 7.602], [-0.001, 9.531, 7.721], [-0.001, 4.12, 7.771], [1.935, 6.923, 9.524], [-1.945, 6.924, 9.524], [-0.004, -0.035, 9.673], [-0.003, 5.417, 9.779], [-1.951, 5.356, 11.384], [1.944, 5.356, 11.386], [1.815, 2.768, 11.449], [-1.823, 2.769, 11.448], [-0.004, 9.477, 12.001], [-0.004, 4.379, 12.387], [-0.004, 7.188, 12.639], [-0.005, 1.98, 12.872], [1.937, 6.076, 13.669], [-1.947, 6.078, 13.668], [2.045, 3.759, 13.699], [-2.055, 3.762, 13.698], [-0.005, 5.359, 14.827], [-0.006, 0.029, 14.999], [-0.008, 3.079, 15.157], [-0.005, 8.626, 15.222], [-1.899, 7.287, 15.719], [1.885, 7.286, 15.716], [-1.898, 4.552, 16.695], [1.887, 4.557, 16.705], [-0.004, 5.858, 17.27], [-0.008, 0.392, 17.302], [-0.007, 2.67, 17.498], [-0.006, 8.14, 17.519], [-1.929, 6.49, 18.621], [1.915, 6.504, 18.642], [-1.926, 3.336, 18.798], [1.911, 3.324, 18.792], [-0.004, 4.672, 19.382], [-0.011, 10.119, 19.416], [0.01, 1.947, 20.372], [-0.024, 7.395, 20.36], [-1.925, 6.011, 20.904], [1.91, 6.061, 20.935], [-1.925, 3.743, 21.097], [1.909, 3.798, 21.088], [-0.038, 5.384, 22.244], [0.022, -0.059, 22.245], [-0.028, 3.124, 22.477], [0.012, 8.564, 22.476], [-1.932, 7.29, 22.96], [1.914, 7.221, 23.024]]}}, {"contact_face": "(001)", "contact_strains_percent": [-0.4, -6.9], "area_angstrom2": 62.8, "formula": "P30Ru62Si78", "electron_barrier_eV": 0.8, "hole_barrier_eV": 0.32, "interface_energy_J_per_m2": 0.27, "rough_electron_barriers_at_the_semiconductors_upper_and_lower_faces_from_the_field_in_its_middle_eV": [0.71, 0.88], "k_mesh": [4, 4, 1], "largest_force_eV_per_angstrom": 0.093, "relaxation_settled": true, "thickest_mixed_layer_angstrom": 1.0, "contact_atoms": 92, "contact_atoms_over_3.6_angstrom_from_the_semiconductors": 60, "structure_from_the_learned_potential": {"lattice_angstrom": [[3.846, 5.44, 0.0], [-7.693, 5.44, 0.0], [-0.54, -2.509, 43.305]], "species": ["Ru", "Ru", "Ru", "P", "P", "P", "Ru", "Ru", "Ru", "Ru", "P", "Ru", "P", "P", "Ru", "Ru", "Ru", "Ru", "Si", "Si", "Si", "Si", "Si", "Ru", "Si", "Si", "Si", "Si", "Si", "Si", "Si", "Si", "Si", "Si", "Si", "Si", "Si", "Si", "Si", "Si", "Si", "Si", "Si", "Si", "Si", "Si", "Si", "Si", "Si", "Si", "Si", "Si", "Si", "Si", "Si", "Si", "Si", "Si", "Si", "Si", "Si", "Si", "Si", "Si", "Si", "Si", "Si", "Si", "Si", "Si", "Si", "Si", "Si", "Si", "Si", "Si", "Si", "Si", "Si", "Si", "Si", "Si", "Si", "Si", "Si", "Si", "Si", "Si", "Si", "Si", "Si", "Si", "Ru", "Si", "Si", "Ru", "Si", "Ru", "Si", "Si", "Ru", "Ru", "Ru", "P", "P", "Ru", "P", "Ru", "Ru", "Ru", "P", "P", "P", "Ru", "Ru", "Ru", "Ru", "Ru", "Ru", "P", "P", "P", "Ru", "Ru", "Ru", "Ru", "Ru", "Ru", "P", "P", "P", "Ru", "Ru", "Ru", "Ru", "Ru", "Ru", "P", "P", "P", "Ru", "Ru", "Ru", "Ru", "Ru", "Ru", "P", "P", "P", "Ru", "Ru", "Ru", "Ru", "Ru", "Ru", "P", "P", "P", "Ru", "Ru", "Ru", "Ru", "Ru", "Ru", "P", "P", "P", "Ru", "Ru", "Ru"], "cartesian_positions_angstrom": [[-3.697, 10.091, -15.797], [-2.477, 6.484, -15.752], [-1.305, 2.832, -15.571], [-4.343, 7.831, -15.211], [2.059, 6.034, -15.198], [-3.13, 4.212, -15.13], [-6.493, 7.085, -15.023], [-1.377, 8.849, -14.938], [-0.107, 5.399, -14.879], [2.104, 4.034, -13.887], [0.016, 3.252, -13.739], [-4.386, 5.819, -13.702], [-6.542, 5.078, -13.665], [-1.666, 6.713, -13.531], [0.438, 7.615, -13.183], [-1.901, 4.426, -13.102], [-0.715, 1.089, -13.121], [-3.272, 8.349, -13.038], [0.916, 5.556, -12.392], [-5.198, 7.438, -12.087], [-3.839, 4.534, -11.735], [-4.458, 9.944, -11.682], [-1.428, 8.101, -11.556], [0.637, 3.438, -11.509], [-1.675, 2.569, -11.448], [-5.923, 6.944, -9.753], [0.079, 5.189, -9.724], [-3.858, 5.617, -9.644], [-1.761, 6.728, -9.656], [3.77, 5.461, -9.593], [1.835, 6.792, -9.457], [-3.856, 4.17, -7.731], [-1.858, 8.141, -7.745], [-5.777, 8.155, -7.713], [-3.82, 9.471, -7.731], [0.005, 4.061, -7.664], [-1.958, 2.768, -7.625], [-1.908, 6.816, -5.783], [-5.771, 6.796, -5.782], [-1.926, 1.354, -5.753], [-3.843, 5.462, -5.766], [0.004, -0.022, -5.796], [-0.002, 5.442, -5.763], [-3.846, 4.08, -3.846], [-3.846, 9.519, -3.846], [0.0, 4.08, -3.846], [-1.923, 8.159, -3.846], [1.923, 2.72, -3.846], [-1.923, 2.72, -3.846], [-1.923, 6.8, -1.923], [-5.77, 6.8, -1.923], [-1.923, 1.36, -1.923], [-3.846, 5.44, -1.923], [0.0, 0.0, -1.923], [0.0, 5.44, -1.923], [-3.846, 4.08, 0.0], [-3.846, 9.519, 0.0], [0.0, 4.08, 0.0], [-1.923, 8.159, 0.0], [1.923, 2.72, 0.0], [-1.923, 2.72, 0.0], [-1.923, 6.8, 1.923], [-5.77, 6.8, 1.923], [-1.923, 1.36, 1.923], [-3.846, 5.44, 1.923], [0.0, 0.0, 1.923], [0.0, 5.44, 1.923], [-3.846, 4.08, 3.846], [-3.846, 9.519, 3.846], [0.0, 4.08, 3.846], [-1.923, 8.159, 3.846], [1.923, 2.72, 3.846], [-1.923, 2.72, 3.846], [-1.916, 6.805, 5.786], [-5.764, 6.777, 5.757], [-1.943, 1.36, 5.753], [-3.846, 5.428, 5.846], [-0.001, -0.005, 5.75], [-0.013, 5.443, 5.752], [-3.809, 9.435, 7.608], [-1.994, 2.774, 7.63], [-0.024, 4.051, 7.638], [1.916, 2.714, 7.645], [-1.858, 8.11, 7.756], [-3.872, 4.167, 7.891], [-0.048, 0.01, 9.383], [1.875, 6.723, 9.4], [0.133, 5.188, 9.69], [-1.768, 6.745, 9.708], [-6.157, 7.178, 9.744], [-3.636, 5.288, 10.122], [3.076, 4.346, 11.315], [0.813, 3.428, 11.425], [-1.766, 2.308, 11.463], [-1.34, 8.058, 11.678], [-5.158, 6.287, 11.718], [-1.104, 4.778, 11.924], [-3.313, 3.987, 12.266], [0.338, 1.199, 12.378], [-3.558, 7.631, 12.518], [2.122, 5.771, 13.027], [-3.009, 9.788, 13.14], [-1.801, 6.368, 13.509], [0.357, 7.226, 13.557], [1.354, 3.628, 13.692], [-0.864, 2.97, 13.695], [-4.69, 5.282, 13.728], [-6.166, 6.912, 14.498], [-4.735, 3.307, 14.79], [0.309, 5.209, 15.027], [-0.576, 0.807, 15.151], [-3.006, 8.033, 15.169], [-1.834, 4.486, 15.248], [-4.848, 9.418, 15.423], [-3.699, 5.819, 15.674], [-2.458, 2.148, 15.751], [-6.275, 4.878, 16.516], [0.117, 2.932, 16.493], [-1.221, 6.739, 16.687], [-4.399, 3.514, 17.212], [-5.756, 7.078, 17.231], [0.697, 5.301, 17.305], [-3.598, 7.936, 17.434], [2.932, 6.007, 17.45], [-2.195, 4.26, 17.504], [-4.484, 5.504, 18.534], [1.874, 3.665, 18.542], [0.71, 7.33, 18.569], [-3.583, 9.886, 18.747], [-0.921, 2.639, 18.7], [-2.317, 6.294, 18.779], [-1.66, 8.528, 19.358], [0.904, 1.263, 19.415], [-0.375, 4.925, 19.421], [-4.229, 7.63, 20.241], [2.197, 5.788, 20.259], [-2.96, 4.017, 20.268], [-4.854, 5.368, 20.87], [1.546, 3.548, 20.864], [0.298, 7.176, 20.881], [-3.182, 10.011, 21.088], [-0.648, 2.772, 21.088], [-1.908, 6.42, 21.098], [-0.964, 8.758, 22.192], [-6.097, 6.975, 22.183], [0.306, 5.149, 22.186], [-3.17, 8.001, 22.397], [-0.586, 0.744, 22.406], [-1.883, 4.373, 22.4], [-3.78, 5.741, 23.008], [2.623, 3.934, 23.021], [-2.495, 2.099, 23.031], [-6.351, 4.822, 23.853], [0.07, 3.041, 23.897], [-1.214, 6.635, 23.916], [-4.465, 3.435, 24.529], [-5.749, 7.102, 24.538], [0.722, 5.302, 24.508], [-3.541, 7.856, 24.735], [2.912, 6.07, 24.726], [-2.292, 4.227, 24.713], [-4.536, 5.469, 25.79], [1.956, 3.732, 25.832], [0.688, 7.286, 25.857], [-3.524, 9.901, 25.986], [-1.005, 2.659, 26.043], [-2.336, 6.242, 26.056], [-1.65, 8.472, 26.689], [0.866, 1.336, 26.695], [-0.429, 4.893, 26.621]]}, "structure_relaxed_in_r2scan": {"lattice_angstrom": [[3.846, 5.44, 0.0], [-7.693, 5.44, 0.0], [-0.484, -2.518, 43.322]], "species": ["Ru", "Ru", "Ru", "P", "P", "P", "Ru", "Ru", "Ru", "Ru", "P", "Ru", "P", "P", "Ru", "Ru", "Ru", "Ru", "Si", "Si", "Si", "Si", "Si", "Ru", "Si", "Si", "Si", "Si", "Si", "Si", "Si", "Si", "Si", "Si", "Si", "Si", "Si", "Si", "Si", "Si", "Si", "Si", "Si", "Si", "Si", "Si", "Si", "Si", "Si", "Si", "Si", "Si", "Si", "Si", "Si", "Si", "Si", "Si", "Si", "Si", "Si", "Si", "Si", "Si", "Si", "Si", "Si", "Si", "Si", "Si", "Si", "Si", "Si", "Si", "Si", "Si", "Si", "Si", "Si", "Si", "Si", "Si", "Si", "Si", "Si", "Si", "Si", "Si", "Si", "Si", "Si", "Si", "Ru", "Si", "Si", "Ru", "Si", "Ru", "Si", "Si", "Ru", "Ru", "Ru", "P", "P", "Ru", "P", "Ru", "Ru", "Ru", "P", "P", "P", "Ru", "Ru", "Ru", "Ru", "Ru", "Ru", "P", "P", "P", "Ru", "Ru", "Ru", "Ru", "Ru", "Ru", "P", "P", "P", "Ru", "Ru", "Ru", "Ru", "Ru", "Ru", "P", "P", "P", "Ru", "Ru", "Ru", "Ru", "Ru", "Ru", "P", "P", "P", "Ru", "Ru", "Ru", "Ru", "Ru", "Ru", "P", "P", "P", "Ru", "Ru", "Ru", "Ru", "Ru", "Ru", "P", "P", "P", "Ru", "Ru", "Ru"], "cartesian_positions_angstrom": [[-3.777, 10.111, -15.795], [-2.6, 6.519, -15.686], [-1.372, 2.832, -15.598], [-4.457, 7.864, -15.242], [1.961, 6.039, -15.217], [-3.175, 4.243, -15.117], [-6.566, 7.09, -15.029], [-1.418, 8.894, -14.944], [-0.196, 5.386, -14.906], [2.034, 4.055, -13.912], [-0.048, 3.276, -13.751], [-4.48, 5.809, -13.643], [-6.598, 5.092, -13.645], [-1.711, 6.673, -13.496], [0.382, 7.564, -13.25], [-1.995, 4.394, -13.046], [-0.764, 1.089, -13.116], [-3.315, 8.326, -13.078], [0.944, 5.578, -12.316], [-5.232, 7.46, -12.001], [-3.964, 4.556, -11.674], [-4.48, 9.925, -11.698], [-1.466, 8.097, -11.546], [0.581, 3.452, -11.53], [-1.711, 2.558, -11.403], [-5.912, 6.894, -9.698], [0.048, 5.194, -9.717], [-3.854, 5.606, -9.588], [-1.771, 6.731, -9.643], [3.754, 5.438, -9.597], [1.806, 6.772, -9.442], [-3.853, 4.146, -7.71], [-1.861, 8.134, -7.731], [-5.774, 8.139, -7.697], [-3.823, 9.464, -7.724], [0.013, 4.047, -7.672], [-1.953, 2.756, -7.612], [-1.91, 6.811, -5.776], [-5.775, 6.784, -5.774], [-1.928, 1.347, -5.74], [-3.843, 5.456, -5.765], [-0.0, -0.031, -5.794], [-0.005, 5.436, -5.771], [-3.846, 4.08, -3.846], [-3.846, 9.519, -3.846], [0.0, 4.08, -3.846], [-1.923, 8.159, -3.846], [1.923, 2.72, -3.846], [-1.923, 2.72, -3.846], [-1.923, 6.8, -1.923], [-5.77, 6.8, -1.923], [-1.923, 1.36, -1.923], [-3.846, 5.44, -1.923], [0.0, 0.0, -1.923], [0.0, 5.44, -1.923], [-3.846, 4.08, 0.0], [-3.846, 9.519, 0.0], [0.0, 4.08, 0.0], [-1.923, 8.159, 0.0], [1.923, 2.72, 0.0], [-1.923, 2.72, 0.0], [-1.923, 6.8, 1.923], [-5.77, 6.8, 1.923], [-1.923, 1.36, 1.923], [-3.846, 5.44, 1.923], [0.0, 0.0, 1.923], [0.0, 5.44, 1.923], [-3.846, 4.08, 3.846], [-3.846, 9.519, 3.846], [0.0, 4.08, 3.846], [-1.923, 8.159, 3.846], [1.923, 2.72, 3.846], [-1.923, 2.72, 3.846], [-1.917, 6.804, 5.762], [-5.759, 6.786, 5.765], [-1.936, 1.365, 5.752], [-3.847, 5.44, 5.835], [0.008, -0.003, 5.754], [-0.008, 5.451, 5.744], [-3.802, 9.438, 7.616], [-1.989, 2.8, 7.618], [-0.01, 4.056, 7.624], [1.931, 2.71, 7.67], [-1.846, 8.124, 7.705], [-3.886, 4.201, 7.887], [-0.005, 0.035, 9.404], [1.907, 6.75, 9.378], [0.169, 5.198, 9.664], [-1.78, 6.702, 9.608], [-6.158, 7.208, 9.777], [-3.659, 5.312, 10.112], [3.069, 4.434, 11.346], [0.855, 3.471, 11.423], [-1.861, 2.272, 11.482], [-1.236, 7.914, 11.568], [-5.112, 6.377, 11.778], [-1.156, 4.74, 11.819], [-3.382, 4.026, 12.207], [0.353, 1.291, 12.393], [-3.487, 7.806, 12.404], [2.111, 5.844, 13.044], [-3.097, 9.904, 13.287], [-1.866, 6.354, 13.412], [0.273, 7.189, 13.58], [1.325, 3.655, 13.707], [-0.903, 3.035, 13.608], [-4.742, 5.26, 13.735], [-6.182, 6.953, 14.587], [-4.788, 3.279, 14.81], [0.274, 5.234, 15.014], [-0.576, 0.78, 15.166], [-3.065, 8.029, 15.178], [-1.837, 4.475, 15.286], [-4.943, 9.402, 15.531], [-3.719, 5.798, 15.676], [-2.433, 2.154, 15.727], [-6.294, 4.884, 16.554], [0.148, 2.981, 16.6], [-1.197, 6.73, 16.767], [-4.446, 3.519, 17.213], [-5.744, 7.095, 17.235], [0.708, 5.291, 17.293], [-3.621, 7.912, 17.434], [2.875, 6.036, 17.46], [-2.281, 4.227, 17.506], [-4.494, 5.526, 18.563], [1.936, 3.717, 18.602], [0.713, 7.336, 18.627], [-3.59, 9.907, 18.755], [-0.983, 2.645, 18.763], [-2.361, 6.27, 18.816], [-1.692, 8.515, 19.332], [0.866, 1.295, 19.388], [-0.414, 4.917, 19.394], [-4.258, 7.62, 20.303], [2.14, 5.807, 20.363], [-2.988, 4.018, 20.311], [-4.87, 5.36, 20.878], [1.524, 3.546, 20.881], [0.246, 7.186, 20.9], [-3.161, 10.037, 21.072], [-0.628, 2.813, 21.111], [-1.902, 6.429, 21.109], [-1.0, 8.75, 22.224], [-6.132, 6.96, 22.202], [0.248, 5.143, 22.245], [-3.156, 8.014, 22.413], [-0.576, 0.77, 22.443], [-1.892, 4.389, 22.434], [-3.778, 5.751, 23.0], [2.64, 3.957, 22.972], [-2.484, 2.116, 23.009], [-6.347, 4.848, 23.906], [0.08, 3.04, 23.956], [-1.205, 6.658, 24.003], [-4.452, 3.475, 24.525], [-5.735, 7.113, 24.523], [0.716, 5.313, 24.529], [-3.591, 7.869, 24.702], [2.861, 6.06, 24.731], [-2.308, 4.214, 24.717], [-4.481, 5.513, 25.789], [1.954, 3.739, 25.833], [0.698, 7.329, 25.891], [-3.582, 9.912, 26.032], [-1.025, 2.639, 26.094], [-2.343, 6.259, 26.098], [-1.7, 8.491, 26.624], [0.869, 1.326, 26.649], [-0.467, 4.894, 26.601]]}}], "notes_on_the_results": {"notes": ["at hole barriers under 0.25 eV the Fermi level is inside r²SCAN's own valence band, whose holes may hold the barrier up", "the search could add or remove atoms at the chemical potentials given, as if from a reservoir, and the interface energy includes what that gained; had the two crystals been their only source, with pure elements left over, the same cells would give 0.29 J/m², or less if those elements reacted in turn"]}, "run_times": ["structure search with the learned potential PET-MAD, 3 runs (103 to 170 atoms): 524 to 1,237 s each on 16 vCPUs (AMD EPYC).", "r²SCAN relaxation in our DFT code, 2 runs (103 to 170 atoms): 181 to 773 s each on 16 vCPUs (Intel Xeon).", "r²SCAN single point in our DFT code (103 atoms): 206 s on 16 vCPUs (AMD EPYC).", "r²SCAN single point in our DFT code (170 atoms): 265 s on 16 vCPUs (AMD EPYC)."]}